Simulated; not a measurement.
{"formula": "LaPtSnH2", "space_group": "P6_3/mmc", "property": "electric field gradients and quadrupole couplings", "method": {"name": "r²SCAN", "program": "dft", "known_error": "These runs use's own PAW data, which differ from the ground state's."}, "notes": ["The gradients are for atoms at rest. Vzz is the tensor's principal value of largest size. A coupling is the size of eQVzz/h, for the isotope's tabulated quadrupole moment Q (Stone, IAEA, INDC(NDS)-0833, 2021).", "Spin–orbit coupling is left out, which can move the gradients at and beside Pt and Sn. In our tests it moved some heavy elements' by next to nothing, and Bi's in Bi₂Se₃ by over half.", "We haven't compared a gradient at Pt with measurement, so the known error doesn't cover it.", "Our tests had no ²H."], "caution": "Some of these results are doubtful; see the notes after them.", "values": {"sites": {"La": {"Vzz_1e21_V_per_m2": -3.19, "asymmetry": 0.0, "isotope": "139La", "quadrupole_coupling_size_MHz": 15.9, "highest_NQR_line_MHz": 3.41}, "Pt": {"Vzz_1e21_V_per_m2": -11.9, "asymmetry": 0.0, "Vzz_axis": "along c (towards a neighbouring H)"}, "Sn": {"Vzz_1e21_V_per_m2": 14.2, "asymmetry": 0.0}, "H": {"Vzz_1e21_V_per_m2": 0.76, "asymmetry": 0.0, "isotope": "2H", "quadrupole_coupling_size_MHz": 0.053, "highest_NQR_line_MHz": 0.039}}}, "structure": {"cell": {"a": 4.63, "c": 8.651}, "sites": [["La", "2a", 0, 0, 0], ["Pt", "2c", "1/3", "2/3", 0.25], ["Sn", "2d", "1/3", "2/3", 0.75], ["H", "4f", "1/3", "2/3", 0.054]], "relaxed_in": "r²SCAN", "starting_structure": "a calculated one, made by putting other elements into a structure from the Materials Project or the Crystallography Open Database and relaxing it with the learned potential PET-OMat"}, "ground_state": {"method": "r²SCAN", "program": "dft", "energy_above_hull_meV_per_atom": 0, "magnetic_order": "none"}, "notes_on_the_results": {"notes": ["By Löwdin's projections in the DFT code, Pt's d orbitals hold 8.95 electrons, and dxy + dx²−y² − (dxz + dyz)/2 − dz² is +0.24, with z along the axis of Vzz. These counts move charge from anions to cations, so they compare only between sites with like neighbours, and to about 0.03 electron. A positive imbalance makes Vzz more positive, but uneven p orbitals, which aren't counted, often outweigh it.", "The gradient at Pt is what is left of large parts that cancel.", "At La, Sn and H, a coarser mesh of k-points may change the gradient by up to a quarter, or by 0.04 × 10²¹ V/m² where it is small."]}, "run_times": {"this_property": ["r²SCAN single point with electric field gradients (10 atoms, 3,000 k-points): 48 s on 4 vCPUs (Intel Xeon).", "r²SCAN single point with electric field gradients on a coarser k-mesh as a check (10 atoms, 1,568 k-points): 30 s on 4 vCPUs (Intel Xeon).", "r²SCAN single point (10 atoms, 726 k-points): 32 s on 4 vCPUs (Intel Xeon).", "Together these used 7.3 vCPU-minutes."]}}